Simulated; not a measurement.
{"formula": "HfO2", "space_group": "Pca2_1", "property": "point defect", "of": {"defect": "Pd on Hf's site"}, "method": {"name": "r²SCAN supercell at one k-point, searched from several starting structures in PBEsol, relaxed in VASP, given its energies by single points in our DFT code, corrected for its size, and set against HSE06's band edges, with VASP's changes of energy in a larger supercell of 192 atoms", "program": "VASP 6.6.1 for the supercells' structures, with our DFT code for their energies, our DFT code for the band edges and the permittivity, and pydefect 0.10.1 for the correction", "known_error": "Twenty-nine levels of Ti to Cu, nearly all in tetrahedral semiconductors, were 0.2 eV from measured ones on average, but both in gaps of over 3.5 eV were 0.8 too high; formation energies were 0.5 eV off for Schottky and Frenkel pairs, nearly all in halides, and a like calculation of neutral oxygen vacancies was 0.8 eV off; those tests had no larger supercell and no 4d or 5d guest. All those tests but the oxygen vacancies' had VASP's energies for the supercells, and not our DFT code's. The cells weren't relaxed again in our DFT code, which would usually change the energies only slightly. A capture's relaxation and emission peak are more sensitive to that."}, "notes": ["Charges from +2 to −4 were calculated, in a supercell of 96 atoms whose images lie 10.5 Å apart. There, at one mean-value k-point, away from Γ, VASP relaxed 69 defect structures with PBEsol, and then, with r²SCAN, the best at each charge that the defect held. A relaxation stops, often at its first step in the second functional, once it is predicted to gain under 4 meV more in the first or 8 meV in the second, and that gain is counted. One that runs out of steps may have up to 50 meV left. The size correction (after Kumagai and Oba) uses a static permittivity of 19 to 24 by axis.", "The remaining notes are on the crystal's structure and ground state.", "The gap in r²SCAN is typically 20 to 30% too narrow, by our tests."], "caution": "Some of these results are doubtful; see the notes after them.", "structure": {"cell": {"a": 5.247, "b": 5.031, "c": 5.06}, "sites": [["Hf", "4a", 0.0325, 0.233, 0], ["O", "4a", 0.133, 0.43, 0.3602], ["O", "4a", 0.2321, 0.9611, 0.7499]], "relaxed_in": "r²SCAN", "starting_structure": "a calculated one from the Materials Project"}, "values": {"host_band_gap_eV": 6.08, "stable_charges": [2, 1, 0, -1, -2, -3, -4], "transition_levels": [{"charges": "+2/+1", "above_valence_band_eV": 0.22, "below_conduction_band_eV": 5.86}, {"charges": "+1/0", "above_valence_band_eV": 0.82, "below_conduction_band_eV": 5.26}, {"charges": "0/-1", "above_valence_band_eV": 2.12, "below_conduction_band_eV": 3.97}, {"charges": "-1/-2", "above_valence_band_eV": 2.92, "below_conduction_band_eV": 3.16}, {"charges": "-2/-3", "above_valence_band_eV": 3.9, "below_conduction_band_eV": 2.18}, {"charges": "-3/-4", "above_valence_band_eV": 4.31, "below_conduction_band_eV": 1.78}], "formation_energy_with_fermi_level_at_valence_band_top_eV": {"+2": 1.01, "+1": 1.23, "0": 2.05, "-1": 4.17, "-2": 7.09, "-3": 11.0, "-4": 15.3}, "formation_energy_with_fermi_level_in_mid_gap_eV": 1.01, "growth_for_these_energies": {"favours_the_defect": "most", "chemical_potentials_from_elements_at_0_K_eV": {"Pd": -0.07, "Hf": -9.14}, "in_equilibrium_with": ["O₂ gas at 1000 K and 1 bar", "solid PdO from the Materials Project"]}, "unpaired_electrons": {"+2": 0, "+1": 1, "0": 0, "-1": 1, "-2": 0, "-3": 1, "-4": 0}}, "ground_state": {"method": "r²SCAN", "program": "our DFT code", "energy_above_hull_meV_per_atom": 20, "magnetic_order": "none"}, "notes_on_the_results": {"notes": ["Aligned by the mean electrostatic potential, HSE06's valence-band top lies 0.71 eV below r²SCAN's, and its conduction-band bottom 0.47 eV above r²SCAN's, whose gap is 4.90 eV with the supercell's settings. These values leave out spin–orbit coupling, which narrows the ground state's gap by 0.05 eV. Unless it is said below, a deep level stays put while those edges move, so its depth changes by that edge's shift.", "The formation energies and levels are from single points in our DFT code with r²SCAN, at the same k-point, on the structures that VASP relaxed: the perfect cell's and the defect's at charges of +2, +1, 0, −1, −2, −3 and −4. The elements' energies are our DFT code's too, as the chemical potentials are. The structures, the spins, the orbitals that decide which states count, the changes in the larger supercell and the relaxation that follows a capture are VASP's. So are r²SCAN's own gap and band edges above, and the energy by which the perfect crystal traps a carrier, which therefore compares only roughly with the energies here.", "With r²SCAN, VASP also relaxed the states that are stable or nearly so in a larger supercell, of 192 atoms whose images lie 14.3 Å apart, and corrected them likewise. That changed their energies by +0.08 eV at +2, +0.02 eV at +1, +0.01 eV at 0, −0.01 eV at −1, −0.01 eV at −2, −0.03 eV at −3 and +0.03 eV at −4. The results include those changes, while the structures, the relaxation that follows a capture and any other state's energy are the first cell's. Counting from the valence-band top, the first cell alone gave (+2/+1) at 0.27 eV; (+1/0) at 0.84 eV; (0/−1) at 2.13 eV; (−1/−2) at 2.92 eV; (−2/−3) at 3.93 eV; (−3/−4) at 4.25 eV.", "At a charge of −2, it has 4 O at 2.02 to 2.15 Å, where Hf had 7 O at 2.03 to 2.24 Å (of which 3 O are now 2.62 to 2.82 Å away), and lies 0.3 Å off the site, and one O atom has moved 0.9 Å away from the defect's site. At a charge of −3, with one unpaired electron and 76% of the atoms' spin on one Pd, it has 5 O at 2.11 to 2.52 Å, where Hf had 7 O at 2.03 to 2.24 Å (of which 2 O are now 2.74 to 2.93 Å away), and lies 0.5 Å off the site, and one O atom has moved 0.9 Å away from the defect's site. At a charge of −1, with one unpaired electron and 65% of the atoms' spin on one Pd, it has 5 O at 2.04 to 2.19 Å, where Hf had 7 O at 2.03 to 2.24 Å (of which 2 O are now 2.56 to 2.74 Å away), and lies 0.3 Å off the site. At a charge of 0, it has 6 O at 1.99 to 2.14 Å, where Hf had 7 O at 2.03 to 2.24 Å (of which 1 O is now 2.90 Å away), and lies 0.3 Å off the site. At a charge of −4, it has 3 O at 2.06 to 2.30 Å, where Hf had 7 O at 2.03 to 2.24 Å (of which 4 O are now 2.67 to 3.64 Å away), and lies 1.2 Å off the site, and 2 O atoms have moved 0.6 to 0.8 Å off their sites.", "No figures are given for its capture of an electron at a charge of −1, since this study doesn't settle them.", "At a charge of 0 at least one starting structure didn't settle, or rearranged the whole cell, and is left out. Where Pd has a partly filled d or f shell, its levels are less sure, since r²SCAN misplaces such a shell. That near the valence-band top, and at so high a charge, (+2/+1) may not lie in the gap at all, given the error of the correction for the cell's size.", "O₂ is taken as no richer than at 1000 K and 1 bar, and all else is at 0 K. With the Fermi level less than 2.54 eV below the conduction-band bottom its energy is below zero, so it would form until it had pushed the Fermi level back.", "The level (+2/+1) lies inside r²SCAN's own valence band, and would leave the gap if it moved with that edge to HSE06's. By this method, the last hole at a charge of +2 is bound hardly more deeply, if at all, than one that traps itself in the perfect crystal, which gains 0.57 eV with its self-interaction avoided. So it may belong or pass to the host, and that charge may not be stable. Its structure at a charge of +2 and +1 isn't described here, and may differ by bonds that are broken or made. Each charge's spin was chosen at a k-point that splits degenerate levels, and in PBEsol unless another came close there, so a higher one may be the true one. Only the nearest neighbours are listed, so longer bonds may be left out. HSE06 often makes so wide a gap too narrow, by a few tenths of an eV or, in the widest, by over 2 eV, so levels may lie further from one edge or both than is given, and one just inside the true gap may be missed. The edges' error also passes into the formation energies of charged states, and of those with a shallow or localised carrier.", "The functionals r²SCAN and HSE06 agree that this defect can turn positive (a donor level) or negative (an acceptor level), and that it is stable at a charge of +2, +1, 0, −1, −2, −3 and −4. A level counts here however deep it is, and needn't dope the crystal. Of the levels that can be compared, (+2/+1) differs most: r²SCAN and HSE06 put it 4% and 9% of the way up their gaps, and differ by 5% of the gap. These results aren't independent: the hybrid starts from r²SCAN's structures and spins and tries no other charge, and r²SCAN takes HSE06's band edges. The defect wasn't calculated in DD-RSH-CAM. The programs differ too, since r²SCAN's energies are our DFT code's and a hybrid's are VASP's, which can account for part of any disagreement. In r²SCAN, the two programs put this defect's levels up to 0.06 eV apart, or 1.0% of the gap.", "The remaining notes are on the crystal's structure and ground state.", "The crystal lies 20 meV per atom above another structure of this formula, a measured one (COD 1528988) in space group P2_1/c."]}, "run_times": {"this_property": ["Our DFT code, r²SCAN single point, 9 runs: from 13 s (12 atoms, 96 k-points) to 2.9 min (96 atoms, 1 k-point) on 4 vCPUs, summing to 17 min.", "Our DFT code, HSE06 single point with band energies (12 atoms, 36 k-points, bands at 10 k-points): 60 s on 16 vCPUs (AMD EPYC).", "Our DFT code, r²SCAN single point with band energies (12 atoms, 128 k-points, bands at 4 k-points): 17 s on 4 vCPUs (AMD EPYC).", "Our DFT code, r²SCAN DFPT Γ-point phonons, permittivity and Born charges with their ground state (12 atoms, 96 k-points, further k-points of its own for the field's response): 32 s on 16 vCPUs (AMD EPYC).", "pydefect, finite-size charge corrections, 63 runs: 2 to 4 s each on 4 vCPUs, summing to 2.5 min.", "Its runs, timed or not, include those on the perfect crystal, and any on an element, but not those behind its hull of competing phases."]}}